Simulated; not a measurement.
{"formula": "BiSe2", "space_group": "C2/m", "property": "point defect", "of": {"defect": "Br on Se's site", "site": ["Se", "4i", 0.3126, 0, 0.3795]}, "method": {"name": "r²SCAN+rVV10 supercell at one k-point, searched from several starting structures in PBEsol, corrected for its size, and set against HSE06's band edges", "program": "VASP 6.6.1, with our DFT code for the band edges and the permittivity, and pydefect 0.10.1 for the correction"}, "notes": ["Br₂ is taken as no richer than at 1000 K and 1 bar, and all else is at 0 K.", "Only the nearest neighbours are listed, so longer bonds may be left out.", "The remaining notes are on the crystal's structure and ground state.", "A crystal with this formula and space group has been made, but this one began from another, predicted structure, and needn't have the same arrangement of atoms.", "The ground state's two gaps alone don't show whether spin–orbit coupling has inverted the bands.", "Without spin–orbit coupling, the gap in r²SCAN+rVV10 of a compound of Pb, Bi or Po can be far wider than the real one, as it is in PbTe and Bi₂Te₃.", "With spin–orbit coupling a gap in r²SCAN+rVV10 is usually too narrow, unless the bands are inverted, so it needn't be nearer the real one than the gap without."], "caution": "Some of these results are doubtful; see the notes after them.", "structure": {"cell": {"a": 10.944, "b": 4.174, "c": 9.276, "beta": 127.7}, "sites": [["Bi", "4i", 0.0419, 0, 0.3251], ["Se", "4i", 0.3126, 0, 0.3795], ["Se", "4i", 0.4181, 0, 0.0426]], "relaxed_in": "r²SCAN+rVV10", "starting_structure": "a calculated one from the Alexandria database"}, "values": {"host_band_gap_eV": 0.79, "stable_charges": [1, 0], "transition_levels": [{"charges": "+1/0", "above_valence_band_eV": 0.79, "below_conduction_band_eV": 0.0, "kind": "shallow donor"}], "formation_energy_with_fermi_level_at_valence_band_top_eV": {"+1": 0.02, "0": 0.81}, "formation_energy_with_fermi_level_in_mid_gap_eV": 0.42, "growth_for_these_energies": {"favours_the_defect": "most", "chemical_potentials_from_elements_at_0_K_eV": {"Br": -1.08, "Se": 0.0}, "in_equilibrium_with": ["the phases into which the crystal would decompose, in its place", "Br₂ gas at 1000 K and 1 bar", "elemental Se"]}}, "ground_state": {"method": "r²SCAN+rVV10", "program": "our DFT code", "energy_above_hull_meV_per_atom": 41, "magnetic_order": "none"}, "notes_on_the_results": {"notes": ["Charges from +1 to −1 were calculated, in a supercell of 48 atoms whose images lie 10.9 Å apart. There, at one mean-value k-point, away from Γ, VASP relaxed twelve defect structures with PBEsol, and then, with r²SCAN+rVV10, the best at each charge that the defect held. A relaxation stops, often at its first step in the second functional, once it is predicted to gain under 4 meV more in the first or 8 meV in the second, and that gain is counted. One that runs out of steps may have up to 50 meV left. The size correction (after Kumagai and Oba) uses a static permittivity of 16 to 101 by axis, from our DFT code's perturbation theory with r²SCAN. That functional gives this crystal a direct gap of only 0.54 eV, so the permittivity is a rough one, from a coarse k-mesh that avoids the points of high symmetry. Of two sites it is on the one that is lowest at a charge of +1, by 0.72 eV in PBEsol. Its other charges were started only there, and on another site its levels may differ.", "Aligned by the mean electrostatic potential, HSE06's valence-band top lies 0.18 eV below r²SCAN+rVV10's, and its conduction-band bottom 0.11 eV above r²SCAN+rVV10's, whose gap is 0.50 eV with the supercell's settings. These values leave out spin–orbit coupling, which narrows the ground state's gap by 0.36 eV. Unless it is said below, a deep level stays put while those edges move, so its depth changes by that edge's shift.", "The level (+1/0) is shallow: no deeper state of its electron was found by a search that began in PBEsol, and a hydrogen-like model with a calculated band mass of 0.18 free-electron masses binds it by under 0.01 eV.", "At a charge of +1, it has 3 Bi at 2.81 to 3.28 Å and 1 Se at 3.41 Å, where Se had 3 Bi at 2.68 to 3.01 Å and 1 Se at 3.26 Å.", "These energies put the crystal 41 meV per atom above its competing phases of other formulas, so it is taken as level with them, which narrows the chemical potentials' range or fixes them.", "With the Fermi level at the valence-band top, the formation energy is 1.85 eV at a charge of −1. By these runs that charge is never stable, and in a larger cell the defect may not keep it.", "The remaining notes are on the crystal's structure and ground state.", "Another structure of this formula, one from the Materials Project in space group C2/m too but with its atoms arranged differently, lies 26 meV per atom below the crystal."], "on_the_method": {"known_error": "Twenty donors' levels were 0.15 eV from measured ones on average, but the seven deeper than 0.1 eV were 0.4 off and the worst 1.4; formation energies were 0.5 eV off for Schottky and Frenkel pairs, nearly all in halides, and a like calculation of neutral oxygen vacancies was 0.8 eV off."}}, "run_times": {"this_property": ["Our DFT code, r²SCAN single point, 2 runs (6 atoms): 7 s (72 k-points) and 15 s (240 k-points) on 4 vCPUs (AMD EPYC).", "Our DFT code, r²SCAN single point with band energies (6 atoms, 160 k-points, bands at 226 k-points): 12 s on 16 vCPUs (AMD EPYC).", "Our DFT code, r²SCAN single point with band energies, 2 runs (6 atoms, 160 k-points): 14 s (bands at 60 k-points) and 18 s (bands at 101 k-points) on 4 vCPUs (AMD EPYC).", "Our DFT code, HSE06 single point with band energies (6 atoms, 108 k-points, bands at 9 k-points): 2.4 min on 16 vCPUs (Intel Xeon).", "Our DFT code, r²SCAN single point with band energies (6 atoms, 135 k-points, bands at 4 k-points): 14 s on 4 vCPUs (Intel Xeon).", "Our DFT code, r²SCAN DFPT permittivity and Born charges with their ground state (6 atoms, 60 k-points): 2.0 min on 16 vCPUs (Intel Xeon).", "Our DFT code, r²SCAN DFPT Γ-point phonons with their ground state (6 atoms, 60 k-points): 3.4 min on 16 vCPUs (Intel Xeon).", "pydefect, finite-size charge corrections, 14 runs: 2 to 4 s each on 4 vCPUs (Intel Xeon), summing to 38 s.", "Its runs, timed or not, include those on the perfect crystal, and any on an element, but not those behind its hull of competing phases."]}}